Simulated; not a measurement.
{"stack_from_the_bottom_up": "Ru(0001) | C54 TiSi2(001)", "subject": "The electrical resistance and the adhesion of a clean, sharp join of two conductors, as at the floor of a via in a chip's wiring.", "series": ["Sharp joins with Ru(0001) (what changes is the other conductor, and with it the match of the lattices)", "Sharp joins with C54 TiSi2(001) (what changes is the other conductor, and with it the match of the lattices)"], "method": {"structure": "Plane-wave PAW r²SCAN in our DFT code, at 0 K, with a smooth cutoff centred on 450 eV and no spin–orbit coupling. The slab has 30 atoms and 19 Å², with vacuum beyond it and a dipole correction. Its crystals share one plane lattice, at which each bulk was relaxed along the normal. Each lead's outer planes keep that bulk's spacing, and the upper ones move as one block. The rest was relaxed with 36 k-points in the plane and 0.2 eV of Gaussian smearing, without spin.", "search": "The learned potentials PET-MAD-XS and PET-MAD proposed forms, in 360 relaxations and short anneals. Those varied each crystal's translation and twin, and the number of each lead's atoms at its face (by whole formula units), which come from or go to its bulk. 2 of 2 independent searches ended within 0.01 J/m² of PET-MAD's lowest. r²SCAN relaxed 3 forms, and the lowest that kept both leads' crystals whole is given, whose start PET-MAD had put 0.24 J/m² over its own. The faces, their terminations and orientation, and the repeat were chosen, and not searched. The interfaces were kept sharp, so mixing and reaction weren't tried.", "resistance": "Landauer transmission at zero bias between two semi-infinite perfect crystals, from plane-wave PAW DFT in our DFT code, in r²SCAN, PBEsol and LAK (the meta-GGA of Lebeda, Aschebrock and Kümmel), all on one structure. The junction's potential comes from a slab of 63 atoms, with about 15 Å or more of each crystal, k-points that span 38 Å or more, a Gaussian smearing of 0.1 eV and no search for lower electronic states. Each crystal's potential comes from a bulk run of its own. The plane waves fade out smoothly around 450 eV in r²SCAN, 360 eV in PBEsol and 570 eV in LAK. The conductance per area, G, is averaged over the electrons' energies at 300 K, with the atoms at rest, and is summed over 266 inequivalent k-points in r²SCAN, on a fixed mesh of 22×24. With G₁ and G₂ the perfect crystals' ballistic conductances, the specific resistance is 1/G − (1/G₁ + 1/G₂)/2, a formula that takes the arriving electrons' directions to be randomised. 1 fΩ m² is 10⁻¹⁵ Ω m².", "adhesion": "The work of adhesion parts two materials. A bare lead is left with a perfect, pure face, for which any atoms come from or go to its bulk. Each half keeps the stack's plane lattice, and was shaken and relaxed by r²SCAN, with no search for reconstructions. The energies are single points with 84 k-points and 0.15 eV of smearing, extrapolated to none, each with a search for lower electronic states, which tries other magnetic orders in r²SCAN only. PBEsol and RPBE use r²SCAN's structures, scaled evenly to their own mean volume of the two leads."}, "checks_and_errors": {"resistance": "This method missed its lab check. On sharp joins of 27 pairs of elemental metals, the main method differed from the resistances measured in cold, mostly sputtered multilayers by a factor of 1.8 on average, with 16 too high, and several off by over threefold. A magnet counted by a quarter of the sum of its two spins' resistances. Without the 4 pairs that mix most in those samples the mean factor was 1.6. Where two pairs' measurements differ by over 75%, it ordered them rightly 83% of the time. Through a layer of h-BN it was many orders of magnitude under the one measurement, whose transferred sheet may not have been in clean contact. We found no usable measurement for a conducting liner, a residue or a compound's join. As a second code, SIESTA with TBtrans repeated 88 of our smaller junctions in PBEsol, on the same structures and by the same formula. Of those, 53 had a liner or residue, and 81 were drawn at random. It gave no result on 2 more. It hadn't finished 2 more. Our DFT code's whole resistance differed from SIESTA's by a median 1.9%, and by at most 17%.", "adhesion": "Works of adhesion missed our lab check, on 12 similar pairs, nearly all with Cu. Clean cells at 0 K differed from the measurements, most of which were made hot, by 99% of their size on average (10 too high).", "our_tests_of_these_stacks": "In 12 stacks, longer leads with refined k-points moved the resistance by under 4%, but by 9% through graphene. In eight, denser k-points moved the work by under 1%. Relaxing 4 Å more of each lead moved the work by up to 3%, and the resistance by up to 4% in six joins and by 5, 9 and 21% through three crystalline films. In 12 joins drawn at random, a search of twice the effort from another seed found a form over 0.01 J/m² lower once, by 0.02 J/m². Another orientation can change both values far more. ", "limits": "A real join is often rough, mixed or contaminated. A small repeat has no widely spaced misfit dislocations, and fixes the crystals' orientation and strain."}, "layers_in_r²SCAN": {"lower Ru": {"crystal": "hcp", "surface_cells": 3, "principal_strains_in_the_plane_percent": [1.0, 0.7], "strain_along_the_normal_percent": -0.5}, "upper TiSi2": {"crystal": "C54", "axes_of_its_indices_A": [4.8, 8.2, 8.5], "surface_cells": 1, "principal_strains_in_the_plane_percent": [-0.7, -1.0], "strain_along_the_normal_percent": 0.2, "least_angle_between_its_closest_rows_and_those_of_the_crystal_below_deg": 0}, "atoms_added_to_the_lower_and_the_upper_lead's_perfect_face": [0, 0]}, "resistance": {"by_method": {"r²SCAN": {"specific_resistance_fOhm_m2": 1.65, "conductance_per_fOhm_m2": 0.347, "perfect_crystal's_ballistic_conductance_per_fOhm_m2": {"lower Ru": 1.68, "upper TiSi2": 0.535}, "percent_of_channels_reflected": {"lower Ru": 79.3, "upper TiSi2": 35.2}, "percent_that_must_reflect_for_want_of_a_channel_at_the_same_wavevector_of_this_cell": {"lower Ru": 69.0, "upper TiSi2": 1.0}, "change_in_the_resistance_on_every_other_k_point_percent": 0.4}, "PBEsol": {"specific_resistance_fOhm_m2": 1.63, "conductance_per_fOhm_m2": 0.3483, "perfect_crystal's_ballistic_conductance_per_fOhm_m2": {"lower Ru": 1.67, "upper TiSi2": 0.533}, "percent_of_channels_reflected": {"lower Ru": 79.1, "upper TiSi2": 34.7}, "percent_that_must_reflect_for_want_of_a_channel_at_the_same_wavevector_of_this_cell": {"lower Ru": 68.0, "upper TiSi2": 1.0}, "change_in_the_resistance_on_every_other_k_point_percent": 0.1}, "LAK": {"specific_resistance_fOhm_m2": 1.67, "conductance_per_fOhm_m2": 0.3451, "perfect_crystal's_ballistic_conductance_per_fOhm_m2": {"lower Ru": 1.69, "upper TiSi2": 0.538}, "percent_of_channels_reflected": {"lower Ru": 79.5, "upper TiSi2": 35.9}, "percent_that_must_reflect_for_want_of_a_channel_at_the_same_wavevector_of_this_cell": {"lower Ru": 69.0, "upper TiSi2": 2.0}, "change_in_the_resistance_on_every_other_k_point_percent": 0.7}}, "range_across_methods_as_percent_of_their_mean": 2.4, "what_it_adds_to_a_via_of_10_by_10_nm_in_r²SCAN_ohm": 16.5, "specific_resistance_if_the_join_scattered_every_electron_at_random_from_r²SCAN's_leads_fOhm_m2": 1.23}, "adhesion": {"lower Ru | upper TiSi2": {"work_of_adhesion_J_m2": {"r²SCAN": 5.0, "PBEsol": 5.21, "RPBE": 4.26}, "work_functions_of_the_parted_faces_in_r²SCAN_eV": {"lower half": 4.92, "upper half": 3.74}}}, "other_low_forms": [{"r²SCAN_energy_over_the_given_form_J_m2": 0.018, "r²SCAN_specific_resistance_fOhm_m2": 1.43}], "with_copper_for_comparison": {"Cu(111) | Ru(0001)": {"specific_resistance_fOhm_m2": {"r²SCAN": 1.05, "PBEsol": 1.06, "LAK": 1.04}, "work_of_adhesion_J_m2": {"r²SCAN": 3.33, "PBEsol": 3.56, "RPBE": 2.57}}, "Cu(111) | C54 TiSi2(001)": {"specific_resistance_fOhm_m2": {"r²SCAN": 1.87, "PBEsol": 1.87, "LAK": 1.88}, "work_of_adhesion_J_m2": {"r²SCAN": 2.52, "PBEsol": 2.77, "RPBE": 1.93}}}, "bonds_and_charges_in_r²SCAN": {"lower Ru | upper TiSi2": {"spacing_of_the_two_first_layers_A": 2.05, "their_ranges_of_heights_A": [0.27, 0.05], "pairs_of_the_two_materials": {"Ru-Si": {"shortest_A": 2.36, "within_3.07_A": {"per_nm2": 20.7, "mean_A": 2.42}}, "Ru-Ti": {"shortest_A": 2.57, "within_3.48_A": {"per_nm2": 20.7, "mean_A": 2.81}}}, "atoms_at_the_interface": {"lower Ru": {"Ru": {"atoms": 3, "mean_bader_charge_e": -0.34}}, "upper TiSi2": {"Ti": {"atoms": 1, "mean_bader_charge_e": 1.32}, "Si": {"atoms": 2, "mean_bader_charge_e": -0.14}}}}, "the leads' deeper relaxed planes": {"lower Ru": {"Ru": {"atoms": 6, "mean_bader_charge_e": 0.0}}, "upper TiSi2": {"Ti": {"atoms": 2, "mean_bader_charge_e": 1.25}, "Si": {"atoms": 4, "mean_bader_charge_e": -0.63}}}, "net_bader_charge_e_per_nm2": {"lower Ru": -5.2, "upper TiSi2": 5.2}}, "structure": {"about": "The relaxed slab. Its first 6 atoms and its next 6 are perfect crystal, which the lower and the upper lead continue.", "cell_A": [[4.7313, 0.0, 0.0], [-2.3657, 4.0851, 0.0], [0.0, 0.0, 33.0]], "atoms_A": [["Ru", -0.001, 0.0, 8.621], ["Ru", -0.001, 2.723, 8.621], ["Ru", 2.365, 1.362, 8.621], ["Ru", -1.577, 2.723, 6.5], ["Ru", 0.789, 1.362, 6.5], ["Ru", 3.155, 0.0, 6.5], ["Ti", -1.539, 2.664, 23.522], ["Si", 0.827, 3.99, 23.522], ["Si", 0.827, 1.337, 23.522], ["Ti", -0.356, 0.621, 25.658], ["Si", -0.356, 3.379, 25.658], ["Si", 2.01, 1.948, 25.658], ["Ru", -1.592, 2.743, 15.189], ["Ru", 0.789, 1.387, 14.919], ["Ru", 3.127, 0.023, 14.926], ["Ru", 2.366, 4.072, 12.858], ["Ru", 0.0, 2.716, 12.845], ["Ru", 2.367, 1.36, 12.835], ["Ru", -1.574, 2.721, 10.753], ["Ru", 0.789, 1.362, 10.729], ["Ru", 3.153, -0.001, 10.729], ["Ti", -0.358, 0.61, 17.1], ["Si", -0.269, 3.357, 17.05], ["Si", 1.947, 1.905, 17.046], ["Ti", 0.83, 2.655, 19.24], ["Si", -1.522, 3.976, 19.231], ["Si", 3.182, 1.337, 19.231], ["Ti", 2.009, 0.62, 21.368], ["Si", 2.016, 3.389, 21.368], ["Si", -0.363, 1.937, 21.369]]}, "run_times": ["r²SCAN relaxation of a bulk crystal, in our DFT code (2 atoms): 7 s on 8 vCPUs (AMD EPYC).", "r²SCAN relaxation of a bulk crystal, in our DFT code (6 atoms): 24 s on 16 vCPUs (AMD EPYC).", "r²SCAN relaxation of the bulk crystals on their common plane lattice, in our DFT code (6 atoms): 25 s on 16 vCPUs (AMD EPYC).", "search for the stack's forms with the learned potentials PET-MAD-XS and PET-MAD, 2 runs (30 atoms): 152 to 192 s each on 16 vCPUs (AMD EPYC).", "r²SCAN relaxation of the stack, in our DFT code, 3 runs (30 atoms): 71 to 216 s each on 16 vCPUs (AMD EPYC).", "r²SCAN single point, in our DFT code, 4 runs (15 to 30 atoms): 89 to 333 s each on 16 vCPUs (AMD EPYC).", "r²SCAN relaxation of one of the parted halves, in our DFT code, 2 runs (15 atoms): 21 to 25 s each on 16 vCPUs (AMD EPYC).", "PBEsol relaxation of a bulk crystal, in our DFT code (2 atoms): 10 s on 8 vCPUs (AMD EPYC).", "PBEsol relaxation of a bulk crystal, in our DFT code (6 atoms): 32 s on 16 vCPUs (AMD EPYC).", "PBEsol single point, in our DFT code, 3 runs (15 to 30 atoms): 38 to 162 s each on 16 vCPUs (AMD EPYC, Intel Xeon).", "RPBE relaxation of a bulk crystal, in our DFT code (2 atoms): 7 s on 8 vCPUs (AMD EPYC).", "RPBE relaxation of a bulk crystal, in our DFT code (6 atoms): 37 s on 16 vCPUs (AMD EPYC).", "RPBE single point, in our DFT code, 3 runs (15 to 30 atoms): 52 to 138 s each on 16 vCPUs (AMD EPYC).", "r²SCAN transmission in our DFT code, 2 runs (63 atoms): 481 to 494 s each on 16 vCPUs (AMD EPYC, Intel Xeon).", "PBEsol transmission in our DFT code (63 atoms): 405 s on 16 vCPUs (AMD EPYC).", "LAK transmission in our DFT code (63 atoms): 493 s on 16 vCPUs (AMD EPYC)."]}